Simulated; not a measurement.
{"formula": "Ca3In8", "space_group": "C2/m", "property": "Bader charges", "method": {"name": "r²SCAN, with Bader's analysis of the density", "program": "our DFT code", "known_error": "In our tests on over 100 crystals, our DFT code's and VASP's mean charges of an element differed by 0.01 e in the median, and by about 0.3 e at most, in perchlorates, where our DFT code's match a calculation with all the electrons."}, "notes": ["Sites are numbered by element in the order of the structure's list, and are given only where an element's atoms differ by 0.05 e or more.", "A Bader charge is not an oxidation state: in a salt it's usually smaller, and in an alloy it also counts how the atoms share the space.", "Our own script averages the atoms' charges, and gives any maximum of the density on a bond between two like atoms of a non-metal or metalloid to those atoms.", "Electrons between the atoms, as in an electride, count as an atom's unless the density has a maximum there.", "The remaining notes are on the crystal's structure and ground state.", "The crystal's structure is within 0.1 Å of space group Immm."], "caution": "The crystal's structure or ground state is in some doubt; see the notes after the results.", "values": {"mean_charges_e": {"Ca": 1.34, "In": -0.5}, "charges_of_unlike_sites_e": {"In1": -0.23, "In2": -0.46, "In3": -0.64, "In4": -0.67}, "mean_basin_volumes_Å3": {"Ca": 16.1, "In": 31.4}}, "structure": {"cell": {"a": 30.307, "b": 3.808, "c": 5.263, "beta": 99.85}, "sites": [["Ca", "2a", 0, 0, 0], ["Ca", "4i", 0.1405, 0, 0.6412], ["In", "4i", 0.2641, 0, 0.2637], ["In", "4i", 0.3126, 0, 0.8114], ["In", "4i", 0.408, 0, 0.908], ["In", "4i", 0.4522, 0, 0.4518]], "relaxed_in": "r²SCAN", "starting_structure": "a calculated one from the Alexandria database"}, "ground_state": {"method": "r²SCAN", "program": "our DFT code", "energy_above_hull_meV_per_atom": 105, "magnetic_order": "none"}, "notes_on_the_results": {"notes": ["The remaining notes are on the crystal's structure and ground state.", "The crystal's relaxation began in space group P-1 with 11 atoms in the primitive cell, and ended within 0.03 Å of the higher symmetry of space group C2/m.", "Started from a learned potential's guess instead, DFT relaxes the crystal into another form, with space group P-1 and 28.29 Å³ per atom, which is 14 meV per atom lower, and which the energy above the hull doesn't count."]}, "run_times": {"this_property": ["Our DFT code, r²SCAN single point with Bader charges (11 atoms, 330 k-points): 39 s on 16 vCPUs (Intel Xeon)."]}}